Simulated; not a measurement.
{"formula": "C17H22N2O2", "space_group": "P1", "property": "band gap", "method": {"name": "HSE06, without phonons or spin–orbit coupling, but for the values that name the coupling", "program": "dft", "known_error": "In our tests on crystals of molecules or rare-gas atoms, HSE06's gap was 2 to 4.6 eV narrower than our G₀W₀'s and 3.8 narrower than one measured band gap, though 0.3 above one edge of absorption."}, "notes": ["Coordinates of k are in the reciprocal axes of the conventional cell."], "structure": {"cell": {"a": 4.748, "b": 5.764, "c": 13.151, "alpha": 84.87, "beta": 84.95, "gamma": 82.47}, "sites": [["C", "1a", 0, 0, 0], ["C", "1a", 0.0586, 0.6552, 0.4002], ["C", "1a", 0.1387, 0.2751, 0.3359], ["C", "1a", 0.1982, 0.4266, 0.4059], ["C", "1a", 0.2439, 0.0154, 0.5846], ["C", "1a", 0.2024, 0.1494, 0.94], ["C", "1a", 0.2728, 0.3503, 0.9791], ["C", "1a", 0.3243, 0.0944, 0.8434], ["C", "1a", 0.4139, 0.3566, 0.484], ["C", "1a", 0.4609, 0.4882, 0.9237], ["C", "1a", 0.5182, 0.2295, 0.7886], ["C", "1a", 0.5956, 0.6608, 0.1783], ["C", "1a", 0.5901, 0.4279, 0.8285], ["C", "1a", 0.8065, 0.5809, 0.2565], ["C", "1a", 0.8112, 0.5725, 0.7774], ["C", "1a", 0.866, 0.7311, 0.3269], ["C", "1a", 0.9459, 0.3514, 0.2626], ["H", "1a", 0.084, 0.924, 0.0722], ["H", "1a", -0.0382, 0.8556, 0.9569], ["H", "1a", 0.1028, 0.7761, 0.4537], ["H", "1a", 0.2432, 0.0959, 0.3394], ["H", "1a", 0.1789, 0.4, 0.0536], ["H", "1a", 0.2675, 0.9439, 0.8092], ["H", "1a", 0.3605, 0.4687, 0.5475], ["H", "1a", 0.3922, 0.5937, 0.2008], ["H", "1a", 0.5089, 0.6458, 0.9544], ["H", "1a", 0.6525, 0.0451, 0.5328], ["H", "1a", 0.6231, 0.3946, 0.4501], ["H", "1a", 0.6156, 0.1758, 0.7152], ["H", "1a", 0.5546, 0.8521, 0.1691], ["H", "1a", 0.6731, 0.5968, 0.104], ["H", "1a", 0.6514, 0.6634, 0.6358], ["H", "1a", 0.7582, 0.9093, 0.3254], ["H", "1a", 0.7618, 0.7541, 0.797], ["H", "1a", 0.7948, 0.1028, 1.0189], ["H", "1a", 0.8949, 0.4132, 0.6371], ["H", "1a", 0.9018, 0.2301, 0.209], ["H", "1a", 1.0099, 0.6775, 0.6409], ["H", "1a", 1.0202, 0.506, 0.804], ["O", "1a", 0.3129, 0.8109, 0.6286], ["O", "1a", 0.9968, 0.1264, 0.5948], ["N", "1a", 0.4487, 0.1101, 0.52], ["N", "1a", 0.8408, 0.5789, 0.664]], "relaxed_in": "r²SCAN+rVV10", "starting_structure": "a measured one from the Crystallography Open Database"}, "values": {"band_gap_eV": 4.45, "gap_type": "indirect", "valence_top_at": "zone-boundary point k = (0.5, 0, 0)", "conduction_bottom_at": "zone-boundary point k = (0, 0.5, 0.5)", "least_direct_gap_eV": 4.85, "least_direct_gap_at": "zone-boundary point k = (0.5, 0, 0)", "band_gap_with_spin_orbit_eV": 4.45}, "ground_state": {"method": "r²SCAN+rVV10", "program": "dft", "energy_above_hull_meV_per_atom": 105, "band_gap_eV": 3.61, "magnetic_order": "none"}, "notes_on_the_results": {"notes": ["Spin–orbit coupling doesn't change the gap in r²SCAN on this structure, and so is taken not to change HSE06's.", "The remaining notes are on the crystal's structure and ground state.", "Its volume ends 6% smaller than in the measured structure from which it began. The calculation leaves out thermal and zero-point expansion."]}, "run_times": {"this_property": ["HSE06 single point with band energies (43 atoms, 16 k-points, bands at 6 k-points): 27 s on 16 vCPUs (AMD EPYC).", "r²SCAN single point, 2 runs (43 atoms): 8 s (32 k-points) and 20 s (120 k-points) on 16 vCPUs (AMD EPYC).", "r²SCAN single point with band energies, 2 runs (43 atoms, 32 k-points): 15 s (bands at 30 k-points) and 22 s (bands at 103 k-points) on 16 vCPUs (AMD EPYC).", "r²SCAN+SOC single point with band energies (43 atoms, 32 k-points, with a search for the band edges over many further k-points): 78 s on 16 vCPUs (AMD EPYC).", "Together these used 45 vCPU-minutes.", "Of these, the runs added for a study of the band edges with spin–orbit coupling (methods run: r²SCAN, r²SCAN+SOC) used 38 vCPU-minutes.", "A calculation may also rest on runs that weren't added for it."]}}